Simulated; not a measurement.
{"formula": "CuPtSbSe3", "space_group": "P2_12_12_1", "property": "band gap under pressure", "method": {"name": "r²SCAN, from cells of slightly less and more volume with the shape and atoms relaxed, at 0 K", "program": "dft", "known_error": "In our tests of r²SCAN on nine mostly stiff crystals without moments, the gap's dE/d ln V was on average 1.0 eV from the measured one and its dE/dP 7 meV per GPa, though a soft crystal's error per GPa can be many times that."}, "notes": ["The slopes leave out spin–orbit coupling, which can change them.", "The remaining notes are on the crystal's structure and ground state.", "r²SCAN puts Cu's and Ag's filled d levels too high, so such a compound's gap is typically 0.6 to 1.1 eV too narrow, and can close."], "caution": "Some of these results are doubtful; see the notes after them.", "values": {"gap_slope_with_pressure_meV_per_GPa": null, "gap_slope_with_log_volume_eV": null, "least_direct_gap_slope_with_log_volume_eV": null, "hydrostatic_bulk_modulus_GPa": 50.0}, "structure": {"cell": {"a": 5.078, "b": 7.986, "c": 13.235}, "sites": [["Cu", "4a", 0.033, 0.1142, 0.4435], ["Pt", "4a", 0.0165, 0.6403, 0.7471], ["Sb", "4a", 0.0917, 0.1287, 0.1406], ["Se", "4a", 0.2369, 0.1392, 0.9146], ["Se", "4a", 0.2447, 0.6295, 0.9119], ["Se", "4a", 0.2523, 0.6165, 0.2013]], "relaxed_in": "r²SCAN", "starting_structure": "a calculated one from the Open Quantum Materials Database"}, "ground_state": {"method": "r²SCAN", "program": "dft", "energy_above_hull_meV_per_atom": 20, "band_gap_eV": 0.55, "band_gap_with_spin_orbit_eV": 0.51, "magnetic_order": "none"}, "notes_on_the_results": {"notes": ["With 2% less and more volume (steps of 0.02 in ln V), and the shape and atoms relaxed, the pressure changes by +1.08 and −0.92 GPa, which is a bulk modulus of 50.0 GPa. Each 1% of volume changes a by 0.54%, b by 0.26% and c by 0.20%.", "The r²SCAN gap changes by 0 meV when squeezed and by +14 meV when stretched. Those make no single slope. The squeezed side alone gives a dE/d ln V of −0.01 eV and the stretched side 0.72, and neither counts as a result.", "The least direct gap changes by +3 meV when squeezed and by +7 meV when stretched. Those make no single slope. The squeezed side alone gives a dE/d ln V of −0.14 eV and the stretched side 0.36, and neither counts as a result.", "The remaining notes are on the crystal's structure and ground state.", "The ground state's band edges weren't searched for again with spin–orbit coupling, so its gap with that may be too wide."]}, "run_times": {"this_property": ["r²SCAN relaxation in a fixed cell, 6 runs (24 atoms, 80 k-points): from 59 s to 4.5 min (both of those: 7 steps) on 16 vCPUs, summing to 15 min.", "r²SCAN single point with band energies, 3 runs (24 atoms, bands at 30 k-points): from 15 s to 33 s (both of those: 48 k-points) on 16 vCPUs, summing to 64 s.", "Together these used 4.3 vCPU-hours."]}}